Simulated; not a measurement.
{"formula": "CaSc4Zn5", "space_group": "P4/mmm", "property": "plasma frequency and Fermi velocity", "method": {"name": "r²SCAN", "program": "The DFT code and BoltzTraP2 26.3.1", "known_error": "In our tests on 28 metals, its plasma frequencies missed the measured ones by 13% in the median and were mostly too high, most of all in the magnets Fe and FeSn, at 1.7 and 2.6 times the measured."}, "notes": ["BoltzTraP2 interpolated the bands from 720 irreducible k-points. The sums over the Fermi surface are at 300 K, without spin–orbit coupling. The plasma frequency is Drude's, unscreened. All electrons are taken to have one mean free path λ, which isn't calculated. Correlations that make electrons heavier are left out."], "values": {"plasma_frequency_eV": 3.88, "rms_fermi_velocity_1e5_m_per_s": 3.99, "resistivity_times_mean_free_path_1e-16_ohm_m2": 14.0, "lowest_plasma_frequency_eV": 2.68, "highest_plasma_frequency_eV": 4.36, "resistivity_times_mean_free_path_along_best_axis_1e-16_ohm_m2": 11.5, "resistivity_times_mean_free_path_along_worst_axis_1e-16_ohm_m2": 24.6}, "structure": {"cell": {"a": 3.389, "c": 16.94}, "sites": [["Ca", "1a", 0, 0, 0], ["Sc", "2g", 0, 0, 0.2101], ["Sc", "2g", 0, 0, 0.4035], ["Zn", "1d", 0.5, 0.5, 0.5], ["Zn", "2h", 0.5, 0.5, 0.1207], ["Zn", "2h", 0.5, 0.5, 0.306]], "relaxed_in": "r²SCAN", "starting_structure": "a calculated one, made by putting other elements into a structure from the Materials Project or the Crystallography Open Database and relaxing it with the learned potential PET-OMat"}, "ground_state": {"method": "r²SCAN", "program": "dft", "energy_above_hull_meV_per_atom": 11, "magnetic_order": "none"}, "notes_on_the_results": {"notes": ["The plasma frequency is 4.36 eV in the ab plane and 2.68 along c, with a root mean square of 3.88. On their own k-mesh, these sums have 0.70 states per eV and atom at the Fermi level.", "The resistivity times λ is 11.5 × 10⁻¹⁶ Ω m² in the ab plane and 24.6 along c, with a harmonic mean of 14.0."]}, "run_times": {"this_property": ["r²SCAN single point with band energies (10 atoms, 256 k-points, bands at 56 k-points): 21 s on 4 vCPUs (AMD EPYC).", "r²SCAN single point with band energies, 6 runs (10 atoms, 256 k-points): from 8 s (bands at 128 k-points) to 22 s (bands at 720 k-points) on 16 vCPUs (AMD EPYC), summing to 88 s.", "BoltzTraP2, band interpolation and Boltzmann transport, 4 runs (10 atoms, 9 bands): from 4 s (56 irreducible k-points) to 6 s (720 irreducible k-points) on 4 vCPUs (AMD EPYC), summing to 21 s.", "Together these used 26 vCPU-minutes."]}}